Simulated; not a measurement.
{"formula": "Au4Al", "space_group": "I4/m", "property": "orbital make-up of the electronic states", "method": {"name": "r²SCAN, with Löwdin's projections of the states", "program": "our DFT code", "known_error": "In our tests on 61 crystals, our DFT code and VASP agreed within 0.05 eV on a centre and 1 point on a share nine times in ten, but another choice of orbitals often changes a share by 10 to 60% of itself, and typically moves a centre by 0.1 eV, or by 0.3 for an early metal's d and 0.7 for a metal's p."}, "notes": ["Our DFT code projects the states on free atoms' orbitals, made orthogonal by Löwdin's method, and our own script averages over energy, so counts and shares are approximate.", "A shell's centre is the mean energy of the middle 80% of its filled states, over all its element's atoms, and its marks are the means around their 10% and 90% points. Its count includes its share of the bonds, so a formally empty shell has one too.", "Energies are from the Fermi level, and states are counted down to −12 eV, or −17 for Al 3p. A shell may have gaps between its marks, so its centre is a mean and needn't be a level. Weight in a distant band can pull a mark far out, and the centre too.", "Densities of states are of both spins, and are converged to about 5%, except beside narrow peaks and in dips. Those at the Fermi level are averaged over about 0.1 eV, so beside a steep edge they take in its tail.", "These states are calculated without spin–orbit coupling, which would split Au 5d."], "caution": "Some of these results are doubtful; see the notes after them.", "values": {"filled_shells": {"Au 5d": {"electrons_per_atom": 9.7, "centre_eV": -4.82, "lower_mark_eV": -6.7, "upper_mark_eV": -3.0}, "Al 3p": {"electrons_per_atom": 2.5, "centre_eV": -4.81, "lower_mark_eV": -8.3, "upper_mark_eV": -0.8}}, "states_at_the_fermi_level_per_eV_per_atom": 0.25, "mean_states_per_eV_per_atom_in_ranges_from_the_fermi_level": {"−1.5 to 0 eV": 0.29, "−0.3 to 0 eV": 0.26, "0 to 0.3 eV": 0.26, "0 to 1.5 eV": 0.24}, "shares_at_the_fermi_level_percent": {"Au 5d": 23, "Al 3p": 22, "the rest": 54}, "states_at_the_fermi_level_per_eV_per_atom_of_its_element": {"Au 5d": 0.072, "Al 3p": 0.28}}, "structure": {"cell": {"a": 7.532, "c": 2.995}, "sites": [["Au", "8h", 0.2229, 0.4217, 0], ["Al", "2a", 0, 0, 0]], "relaxed_in": "r²SCAN", "starting_structure": "a calculated one from the Alexandria database"}, "ground_state": {"method": "r²SCAN", "program": "our DFT code", "energy_above_hull_meV_per_atom": 19, "magnetic_order": "none"}, "notes_on_the_results": {"notes": ["Within 1.5 eV of the Fermi level the density of states, per eV and atom and averaged over about 0.1 eV, is highest (0.34) at −1.45 eV. Within 1.5 eV of the Fermi level it is lowest (0.22) at +1.15 eV.", "The rest of the states lies in shells that aren't named, such as most elements' outer s, or in no orbital, as between the atoms. At the Fermi level it is so large that the named shells are a poor description. Most metals' empty p shells aren't projected on, so their neighbours' counts and shares take in part of that weight.", "The remaining notes are on the crystal's structure and ground state.", "The crystal lies 19 meV per atom above another structure of this formula, a measured one (COD 1523317) in space group P2_13."]}, "run_times": {"this_property": ["Our DFT code, r²SCAN single point with density of states (5 atoms, 13×13×13 k-mesh, 23×23×23 k-mesh for the density of states): 18 s on 16 vCPUs (AMD EPYC)."]}}